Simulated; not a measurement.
{"property": "capture of carriers at a defect's level", "host": "β-Si₃N₄", "formula": "Si3N4", "space_group": "P6_3/m", "defect": "C on a site of N next to C on a site of Si", "symbol": "C_N–C_Si", "level": "(+1/0)", "lies_on": "site 1 of N's 2 kinds (3 Si at a mean 1.73 Å in the crystal)", "series": ["Capture at the levels of C_N–C_Si in β-Si₃N₄", "Capture at the (+1/0) level of C_N in β-Si₃N₄, alone and with a neighbouring defect", "Capture at the (+1/0) level of C_Si in β-Si₃N₄, alone and with a neighbouring defect"], "method": "Every value is calculated by DFT, and not measured, in our plane-wave PAW DFT code. Each is under its method's name: the screened hybrid HSE06; DD-r²SCAN, which is r²SCAN with a share of 1/ε∞ = 0.248 of unscreened exact exchange; the middle-range hybrid HISS; or plain r²SCAN, whose gap is too narrow. The cell has 168 sites, on r²SCAN's lattice, with one mean-value k-point and smooth cutoffs centred on 480 eV (HSE06 and HISS) and 510 eV (DD-r²SCAN and r²SCAN). Each charge's start came from a search of many sites, shapes and spins in r²SCAN and HSE06, on an earlier build. HSE06 relaxed those starts. To find two states that a downhill path joins, one charge's structure is then given the other charge and relaxed. Each method relaxed both states at those spins, and followed each along the line through the minima, with closed shells kept unpolarised. Lower electronic states were searched for at both minima's structures, and not at the other points. The points take a looser SCF tolerance than the default, which moved a test's energy by under 0.2 meV. Where the carrier leaves its orbital on the defect, the difference of the two curves is extended as a straight line. Levels have Kumagai and Oba's correction (Phys. Rev. B 89, 195205), and count from that method's own band edges. The ions beyond the cell are added, as a second vibration that a point charge displaces, to the relaxation energies, Huang–Rhys factors, light, barriers and cross-sections. Cross-sections follow Alkauskas, Yan and Van de Walle (Phys. Rev. B 90, 075202), on each method's anharmonic curves. All take HSE06's electron–phonon coupling with the bands within 26 meV of the edge, uncorrected for the cell's charge, and a point charge's Sommerfeld factor at HSE06's harmonic mean mass. That analysis is by our own code. There is no spin–orbit coupling, dispersion term, vibrational entropy or narrowing of the gap by vibrations.", "lab_check": {"result": "This kind missed most of the marks that were set before it was compared with measurements. Only its levels passed. The figures are HSE06's, mostly for Si, Ge and GaN, and no gate oxide or silicon nitride was checked.", "levels": "Passed in HSE06 and DD-r²SCAN, and missed in the other two. 55 of 57 were found, and missed by 0.13 eV on average (10% of the gap), and by up to 0.67. DD-r²SCAN's missed by 0.13, HISS's by 0.18 and r²SCAN's by 0.28. Differences within a host missed by 0.14 eV, which is 90% of their mean size, though those over 0.2 eV had the right sign in 93% of pairs. The only three in oxides (Ga₂O₃ and ZnO) were all about 0.4 eV too shallow (34 to 71% of their depth). HSE06's gaps of GaN and AlN are 8% too narrow, and the other hybrids' 5 to 16% too wide. Oxides' gaps may be further off.", "relaxation_energies": "Missed. 20 were too large by 0.17 eV on average (53% of the measured mean), as an offset and not a factor, and the other hybrids' were larger still. In GaN about 0.07 eV of that comes from how the measured ones are defined. Changes within a host were good to 28%, and those over 0.1 eV had the right sign in 96% of pairs. Ten phonon energies were 37% too low, largely as they leave out the ions beyond the cell.", "light": "Missed. All 16 energies were too low, by 0.45 eV on average (17%; DD-r²SCAN's missed by 12% and HISS's by 11%) and by up to 1.3 in ZnO, though changes over 0.2 eV within a host all had the right sign. Ten widths in GaN were within 11% on average, but their order was unreliable.", "cross_sections": "Missed badly. 30 of 44 got a value. The 16 that release under three times their relaxation energy were off by a median factor of 10, and by up to 10⁵. The other 14 were off by a median factor of about 6,000, and by up to 10¹⁰ or more, nearly all too low, as were all 7 at attractive centres.", "barriers": "Missed. The cross-sections' own had a value for only 11, which missed by 0.02 eV on average, or as much as their size. Of the 16 classical barriers on the curves, 8 were under 0.1 eV, and the rest were 0.12 to 2.3 eV. So a high barrier or a small cross-section here doesn't show that the real capture is slow."}, "known_error": "A random sample, of 69 levels of 25 defects, was repeated in HSE06 in a cell about twice as large, at one k-point. In gaps over 2 eV the levels moved by 0.3% of the gap on average, the relaxation energies by 1.5% of their mean and the barriers by 5% of theirs. In narrower gaps those were 1.3%, 7% and 27%, the last mostly in a few cases. Cross-sections typically moved under twofold, but at worst by over 10⁵ (in Ge). By the later, fuller set of those repeats, about one in nine distances between the minima, and one in seven Huang–Rhys factors, moved by 10% or more. Searching 26 crossings in all coordinates changed their barriers by about 20% of their mean, and lowered 5 by over 0.1 eV. In a small cell, VASP's HSE06 repeated 172 sums of the two relaxation energies to 0.3% of their mean in the wider gaps, and to 0.5% in the narrower. In one more it ended in another electronic state, and was 55% higher. A barrier that rests on an extended curve is rough. Searching 61 defects again, with three times the random moves, found a lower state at 7 of their 183 stable charges (4%).", "definitions": "Q is the mass-weighted distance along the straight line from the higher charge's minimum (x = 0) to the lower's (x = 1). A charge's relaxation energy is its energy at the other's structure above its own minimum. Its phonon energy is from the cell's curvature along Q about that minimum, and its Huang–Rhys factor counts the phonons in its relaxation. A barrier on the curves is the least classical energy at which the two states meet, with the carrier at its band's edge. Tunnelling or a crossing off the line can make a real activation energy far lower, and a repulsive centre's field adds to it. Marcus's is (released − λ)²/4λ, for the mean relaxation energy λ, where the two are within twofold. A capture is inverted if it releases more than the final charge's relaxation energy. Light's energies are vertical ones, between the level and that band's edge. They're given where they lie in the gap and both charges keep the carrier on the defect, and don't show that it glows. A width is at half height, for a Gaussian. It takes one vibration along the line for all those in the cell, and so is narrower than they would give wherever soft and stiff ones both take part. A cross-section is for direct capture by many phonons alone, into one final structure, and is the coefficient over √(3kT/m), with the density-of-states mass. It leaves out capture through excited or hydrogen-like states, other vibrations, Auger capture and light, so a real one can be far larger. The carrier is taken to be in its band, though many oxides trap holes by themselves. A host's atom between the sites, with an empty site beside it, has sometimes just swung aside by about 1 Å, with its bonds whole. A small v is a vacancy.", "notes_with_values_in_HSE06_unless_they_name_another_method": ["Some of these results are doubtful; see the notes after them."], "band_gap_eV": {"HSE06": 5.77, "DD-r²SCAN": 6.95, "HISS": 6.62, "r²SCAN": 4.99}, "level_above_valence_band_eV": {"HSE06": 0.88, "DD-r²SCAN": 1.13, "HISS": 1.15, "r²SCAN": 0.1}, "distance_between_the_minima_u½Å": {"HSE06": 3.42, "DD-r²SCAN": 3.31, "HISS": 3.42, "r²SCAN": 3.16}, "longest_move_of_an_atom_Å": {"HSE06": 0.58, "DD-r²SCAN": 0.56, "HISS": 0.59, "r²SCAN": 0.54}, "part_of_each_relaxation_energy_from_ions_beyond_the_cell_eV": 0.21, "states": [{"charge": 1, "net_spin_μB": 0, "structure_in_HSE06": "One C lies 0.56 Å from a 3-fold site of N, with 1 C at 1.68 Å, 1 N at 1.73 Å and 2 Si at 1.94 Å. One C lies on a 4-fold site of Si, with 3 N at 1.49 to 1.54 Å and 1 C at 1.68 Å. Those two atoms are 1.68 Å apart.", "relaxation_energy_eV": {"HSE06": 0.88, "DD-r²SCAN": 0.84, "HISS": 0.95, "r²SCAN": 0.49}, "phonon_energy_meV": {"HSE06": 56, "DD-r²SCAN": 49, "HISS": 58, "r²SCAN": 37}, "Huang_Rhys_factor": {"HSE06": 14.0, "DD-r²SCAN": 14.0, "HISS": 14.0, "r²SCAN": 9.2}}, {"charge": 0, "net_spin_μB": 1, "structure_in_HSE06": "One C lies on a 3-fold site of N, with 1 C at 1.55 Å and 2 Si at 1.86 Å. One C lies on a 4-fold site of Si, with 3 N at 1.53 to 1.54 Å and 1 C at 1.55 Å. Those two atoms are 1.55 Å apart.", "relaxation_energy_eV": {"HSE06": 3.67, "DD-r²SCAN": 3.8, "HISS": 4.14, "r²SCAN": 3.26}, "phonon_energy_meV": {"HSE06": 47, "DD-r²SCAN": 49, "HISS": 50, "r²SCAN": 47}, "Huang_Rhys_factor": {"HSE06": 75.0, "DD-r²SCAN": 75.0, "HISS": 80.0, "r²SCAN": 66.0}}], "electron_capture": {"reaction": "C_N–C_Si(+1) + e⁻ → C_N–C_Si(0)", "centre": "attractive", "energy_released_eV": {"HSE06": 4.89, "DD-r²SCAN": 5.82, "HISS": 5.48, "r²SCAN": 4.89}, "barrier_rests_on_an_extended_curve_in": "HSE06, DD-r²SCAN, HISS and r²SCAN", "emitted_light_eV": {"HSE06": 1.22, "DD-r²SCAN": 2.02, "HISS": 1.34, "r²SCAN": 1.62}, "its_width_at_0_K_eV": {"HSE06": 0.86, "DD-r²SCAN": 1.07, "HISS": 0.97, "r²SCAN": 1.12}, "absorbed_light_that_frees_the_carrier_eV": {"DD-r²SCAN": 6.66, "HISS": 6.43}, "doubts_on_the_cross_section": "With the coupling at C_N–C_Si(+1) instead, HSE06 gives 2.4e-16 cm². An attractive centre often captures much faster through its hydrogen-like states.", "direct_multiphonon_cross_section_at_300_K_cm²": {"HSE06": 9.4e-15, "DD-r²SCAN": 2.5e-16, "HISS": 9.6e-15, "r²SCAN": 7e-15}, "its_range_among_the_hybrids_in_decades": 1.6, "in_HSE06": {"coupling_eV_per_u½Å": 0.057, "coupling_taken_at": "C_N–C_Si(0)", "Sommerfeld_factor_at_300_K": 14.0, "coefficient_at_300_K_cm³_per_s": 1.3e-07, "cross_section_cm²": {"150 K": 1.3e-14, "450 K": 1e-14}, "its_activation_energy_near_300_K_eV": 0.0}}, "hole_capture": {"reaction": "C_N–C_Si(0) + h⁺ → C_N–C_Si(+1)", "centre": "neutral", "energy_released_eV": {"HSE06": 0.88, "DD-r²SCAN": 1.13, "HISS": 1.15, "r²SCAN": 0.1}, "barrier_on_the_curves_eV": {"HSE06": 0.0, "DD-r²SCAN": 0.08, "HISS": 0.03}, "emitted_light_eV": {"DD-r²SCAN": 0.29, "HISS": 0.2}, "absorbed_light_that_frees_the_carrier_eV": {"HSE06": 4.55, "DD-r²SCAN": 4.93, "HISS": 5.29, "r²SCAN": 3.36}, "doubts_on_the_cross_section": "A value over 4.2e-14 cm² passes what s-wave scattering allows at 300 K, so it only shows that the capture is very fast.", "direct_multiphonon_cross_section_at_300_K_cm²": {"HSE06": 6.1e-14, "DD-r²SCAN": 1.5e-14, "HISS": 2.9e-14, "r²SCAN": 6e-16}, "its_range_among_the_hybrids_in_decades": 0.6, "in_HSE06": {"coupling_eV_per_u½Å": 0.041, "coupling_taken_at": "C_N–C_Si(+1)", "Sommerfeld_factor_at_300_K": 1.0, "coefficient_at_300_K_cm³_per_s": 7e-07, "cross_section_cm²": {"150 K": 8.7e-14, "450 K": 4.9e-14}, "its_activation_energy_near_300_K_eV": -0.01}}, "agreement_between_methods": {"the_level_lies": {"in the gap's lower half": "HSE06, DD-r²SCAN, HISS and r²SCAN"}, "the_lower_barrier_on_the_curves_is": {"the hole's": "HSE06, DD-r²SCAN and HISS", "neither, within 0.05 eV or both too high": "r²SCAN"}, "the_electron's_capture_is": {"inverted": "HSE06, DD-r²SCAN, HISS and r²SCAN"}, "the_hole's_capture_is": {"not inverted": "HSE06 and r²SCAN", "inverted": "DD-r²SCAN and HISS"}, "range_of_λ_among_the_hybrids_as_percent_of_its_mean": 11}, "atoms_in_HSE06": {"orbital_that_takes_the_carrier": "By Löwdin's projections at x = 0.4 and one k-point, which can make like atoms differ, it has 57% on C1 (mostly p) and 21% on N4 (mostly p), and 1% on the half of the atoms that is furthest from the defect.", "bonds_and_near_distances_that_change_most_Å_from_+1_to_0": ["N4–C1 1.727 → 2.847", "Si5–N4 1.913 → 1.735", "Si4–N4 1.912 → 1.735", "C1–C2 1.683 → 1.550", "Si3–N4 1.852 → 1.729", "Si1–C1 1.936 → 1.857"], "columns": "atom | place at x = 0, in Å from the defect's middle | move to x = 1, in Å | moments at x = 0 and 1, in μB | Bader charges likewise", "nearest_atoms": ["C1 | 0.08 0.81 0.20 | 0.00 -0.05 -0.53 | 0.00 0.59 | -1.13 -1.47", "C2 | -0.08 -0.81 -0.20 | 0.00 0.03 -0.12 | 0.00 0.03 | 0.96 0.92", "N1 | -0.80 -1.36 0.97 | 0.00 0.14 -0.02 | 0.00 0.03 | -1.90 -1.88", "N2 | 1.34 -1.39 -0.30 | -0.01 -0.02 -0.03 | 0.00 0.00 | -1.90 -1.92", "N3 | -0.80 -1.13 -1.52 | 0.00 -0.09 -0.08 | 0.00 0.03 | -1.85 -1.88", "N4 | 0.10 0.94 1.93 | 0.01 0.06 0.58 | 0.00 0.05 | -1.94 -2.37", "Si1 | 1.75 1.65 -0.29 | -0.03 -0.03 -0.04 | 0.00 0.06 | 3.11 3.12", "Si2 | -1.36 2.02 -0.29 | 0.03 -0.04 -0.04 | 0.00 0.06 | 3.11 3.12", "Si3 | -0.09 -0.82 2.45 | 0.00 0.11 0.03 | 0.00 0.01 | 3.16 3.18", "Si4 | -1.34 2.06 2.49 | 0.06 -0.02 0.07 | 0.00 0.01 | 3.15 3.19", "Si5 | 1.77 1.69 2.49 | -0.06 -0.01 0.08 | 0.00 0.01 | 3.15 3.19", "N5 | 0.11 1.02 -3.11 | 0.00 -0.01 -0.06 | 0.00 0.05 | -2.39 -2.37"]}, "curves_in_HSE06": {"columns": "x | Q in u½Å | the cell's energy in eV above its own minimum, of C_N–C_Si(+1) | of C_N–C_Si(0). Brackets mark a point that the curve leaves out, as one charge's electrons are changing their state there or before it, and a dash one that wasn't obtained.", "points": ["-0.46 | -1.58 | 2.672 | –", "-0.40 | -1.36 | 1.647 | –", "-0.28 | -0.95 | 0.566 | (4.732)", "0.00 | 0.00 | 0.000 | 3.467", "0.20 | 0.68 | 0.093 | 2.231", "0.40 | 1.37 | 0.247 | 1.205", "0.60 | 2.05 | 0.388 | 0.516", "0.80 | 2.73 | 0.517 | 0.126", "1.00 | 3.42 | 0.676 | 0.000", "1.21 | 4.13 | 0.938 | 0.133", "1.45 | 4.94 | 1.421 | 0.594", "1.69 | 5.77 | 2.171 | 1.398", "1.94 | 6.64 | 3.265 | 2.605"]}, "host_crystal": {"primitive_cell_Å": ["0.0000 0.0000 -2.9061", "3.8027 -6.5865 0.0000", "-7.6055 0.0000 0.0000"], "supercell_matrix": [[0, 2, 1], [0, 1, -1], [-4, -1, 0]], "nearest_image_Å": 13.2, "means_over_directions_in_r²SCAN": {"optical_permittivity": 4.02, "static_permittivity": 7.75, "mean_longitudinal_optical_phonon_meV": 130}, "masses_of_one_band_and_valley_in_HSE06": {"electron": {"density_of_states": 0.71, "harmonic_mean": 0.47}, "hole": {"density_of_states": 1.0, "harmonic_mean": 0.96}}}, "notes_on_the_results": {"notes_with_values_in_HSE06_unless_they_name_another_method": ["At the other charge's structure C_N–C_Si(+1) has a lower electronic state than the one whose values are given: by 0.05 eV in r²SCAN (net spin 0 μB)."]}, "run_times": ["HSE06 relaxation and search for lower electronic states in our DFT code, 3 runs (168 atoms): 18 to 27 s each on one H100.", "HSE06 in our DFT code: both charges' relaxations, the points of both curves, and the searches for lower electronic states (168 atoms): 115 s on one H100.", "HSE06 relaxation of the perfect supercell, and band edges in the primitive cell, in our DFT code (168 atoms): 27 s on one H200.", "HSE06 electron–phonon couplings with the band edges in our DFT code (168 atoms): 96 s on one H100.", "DD-r²SCAN in our DFT code: both charges' relaxations, the points of both curves, and the searches for lower electronic states (168 atoms): 136 s on one H100.", "DD-r²SCAN relaxation of the perfect supercell, and band edges in the primitive cell, in our DFT code (168 atoms): 17 s on one H200.", "HISS in our DFT code: both charges' relaxations, the points of both curves, and the searches for lower electronic states (168 atoms): 175 s on one H100.", "HISS relaxation of the perfect supercell, and band edges in the primitive cell, in our DFT code (168 atoms): 37 s on one H200.", "r²SCAN in our DFT code: both charges' relaxations, the points of both curves, and the searches for lower electronic states (168 atoms): 551 s on 32 vCPUs (AMD EPYC 9755).", "r²SCAN relaxation of the perfect supercell, and band edges in the primitive cell, in our DFT code (168 atoms): 12 s on 32 vCPUs (AMD EPYC)."]}